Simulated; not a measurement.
{"formula": "Mg6PdAu2", "space_group": "P-3m1", "property": "Mössbauer parameters", "of": {"nucleus": "197Au"}, "method": {"name": "r²SCAN", "program": "dft", "known_error": "Those of linear gold(I) were 11 to 38% too small, and those of square-planar gold(III) up to 1.9 mm/s off, most of all where the measured one is near zero."}, "notes": ["Spin–orbit coupling is left out, which can move the gradients at and beside Au. In our tests it moved some heavy elements' by next to nothing, and Bi's in Bi₂Se₃ by over half.", "The line was fitted to shifts from −1.47 to +2.45 mm/s, so one outside that range may be further off."], "structure": {"cell": {"a": 4.669, "c": 8.675}, "sites": [["Mg", "2c", 0, 0, 0.3], ["Mg", "2d", "1/3", "2/3", 0.0872], ["Mg", "2d", "1/3", "2/3", 0.4371], ["Pd", "1a", 0, 0, 0], ["Au", "2d", "1/3", "2/3", 0.7552]], "relaxed_in": "r²SCAN", "starting_structure": "a calculated one from the Alexandria database"}, "values": {"sites": {"Au": {"isomer_shift_mm_per_s": null, "quadrupole_splitting_mm_per_s": -0.15}}}, "ground_state": {"method": "r²SCAN", "program": "dft", "energy_above_hull_meV_per_atom": 62, "magnetic_order": "none"}, "notes_on_the_results": {"notes": ["The parameters are for atoms at rest. Velocities are for the γ ray of 77.3 keV. The splitting has the sign of eQVzz, for the ground level's tabulated quadrupole moment Q of +547 mb (Stone, IAEA, INDC(NDS)-0833, 2021).", "At Au the isomer shift comes out as +4.17 mm/s.", "At Au, a coarser mesh of k-points changes the quadrupole splitting by 0.05 mm/s.", "So its gradient, in 10²¹ V/m², isn't given as a value: Vzz = −1.38 along c (towards a neighbouring Mg) and η = 0.", "By Löwdin's projections in the DFT code, Au's d orbitals hold 9.81 electrons, and dxy + dx²−y² − (dxz + dyz)/2 − dz² is 0.00, with z along the axis of Vzz. These counts move charge from anions to cations, so they compare only between sites with like neighbours, and to about 0.03 electron. A positive imbalance makes Vzz more positive, but uneven p orbitals, which aren't counted, often outweigh it.", "The isomer shift is against a source in Pt, from the density at the nucleus by a straight line that is fitted to the measured shifts of 12 sites. It misses those by nearly a fifth of their range, so the shift isn't given as a value."]}, "run_times": {"this_property": ["r²SCAN single point with electric field gradients (9 atoms, 3,000 k-points): 57 s on 4 vCPUs (Intel Xeon).", "r²SCAN single point with electric field gradients on a coarser k-mesh as a check (9 atoms, 1,536 k-points): 76 s on 4 vCPUs (Intel Xeon).", "r²SCAN single point (9 atoms, 648 k-points): 24 s on 4 vCPUs (Intel Xeon).", "Together these used 10 vCPU-minutes."]}}